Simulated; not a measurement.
{"formula": "La21Mn8C12Bi7", "space_group": "Fm-3m", "property": "magnetic moments under pressure", "method": {"name": "r²SCAN, from cells of slightly less and more volume with the shape and atoms relaxed, at 0 K", "program": "dft", "known_error": "In our tests of r²SCAN on three strongly magnetic metals, the net moment's fall with pressure was within 12% of the measured one in two of them, but three times too small in YFe₂, and in 29 crystals whose d ln m/d ln V was 1 or more, another meta-GGA found no magnetic order in half, and typically differed by a factor of two in the rest."}, "notes": ["The values leave out spin–orbit coupling.", "The remaining notes are on the crystal's structure and ground state.", "r²SCAN can give a metal moments that are too large, or that the real one lacks, and can choose the wrong order."], "caution": "The crystal's structure or ground state is in some doubt; see the notes after the results.", "structure": {"cell": {"a": 16.755}, "sites": [["La", "4a", 0, 0, 0], ["La", "32f", 0.1383, 0.1383, 0.1383], ["La", "48i", 0.5, 0.1713, 0.1713], ["Mn", "32f", 0.306, 0.306, 0.306], ["C", "48g", 0.1046, 0.25, 0.25], ["Bi", "4b", 0.5, 0.5, 0.5], ["Bi", "24e", 0.2066, 0, 0]], "relaxed_in": "r²SCAN", "starting_structure": "a measured one from the Crystallography Open Database"}, "values": {"log_moment_slope_with_log_volume": 1.6, "hydrostatic_bulk_modulus_GPa": 54.8}, "ground_state": {"method": "r²SCAN", "program": "dft", "energy_above_hull_meV_per_atom": 0, "magnetic_order": "antiferromagnetic"}, "notes_on_the_results": {"notes": ["With 2% less and more volume (steps of 0.02 in ln V), and the shape and atoms relaxed, in the same magnetic order, the pressure changes by +1.14 and −1.05 GPa, which is a bulk modulus of 54.8 GPa.", "The integral of the spin density's size, which is 0.65 μB per atom, changes by −3.32% when squeezed and by +3.08% when stretched, so d ln m/d ln V is 1.60.", "The remaining notes are on the crystal's structure and ground state.", "In its magnetic order, a distortion shifts atoms by up to 0.09 Å, which is averaged out in the structure that is given."]}, "run_times": {"this_property": ["r²SCAN relaxation in a fixed cell, 5 runs (48 atoms, 108 k-points, spin-polarised): from 2.3 min (1 step) to 19 min (7 steps) on 16 vCPUs, summing to 37 min."]}}